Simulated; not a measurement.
{"formula": "LaPO4", "space_group": "P2_1/c", "property": "phonon spectrum", "method": {"name": "harmonic phonons by finite displacements in r²SCAN", "program": "The DFT code for the forces and phonopy 4.13 for the interpolation, with our own scripts for the force constants and sums", "known_error": "In our tests of r²SCAN on insulators without moments, the highest optical frequency at Γ, without any longitudinal shift, was typically 1.3% from the measured one (91 crystals) and the entropy at 298 K 1.2% (62), with nine in ten within about 6 and 4%, but one soft polar mode was 30% too low."}, "notes": ["The force constants are from frozen waves at 8 distinct wavevectors, on a superlattice that is at least 13 Å across.", "The LO–TO splitting is from Born charges and ε∞ found by perturbation theory with r²SCAN.", "The optical frequencies at Γ are without the shift of the longitudinal modes.", "The sums over the modes are given whether or not the crystal survives to each temperature, and leave out anharmonicity and thermal expansion.", "An instability between the calculated wavevectors could be missed, as could a weak one to a uniform strain.", "The Debye temperature is that of a Debye spectrum with the same mean frequency, and can lie far from the usual one, which rests on the sound waves.", "The dispersion's lines are in the reciprocal axes of the conventional cell, and run from Γ up to the wave that doubles the primitive cell. A point with * is interpolated, which is least sure for the lowest branches, and can make a real mode imaginary. At ζ = 0 the longitudinal modes have their shift for that direction.", "Wavevectors q are in the reciprocal axes of the conventional cell.", "The remaining notes are on the crystal's structure and ground state.", "The gap in r²SCAN is typically 20 to 30% too narrow, by our tests."], "caution": "The crystal's structure or ground state is in some doubt; see the notes after the results.", "structure": {"cell": {"a": 6.511, "b": 7.097, "c": 8.299, "beta": 126.42}, "sites": [["La", "4e", 0.1818, 0.16, 0.2826], ["P", "4e", 0.3078, 0.6638, 0.1953], ["O", "4e", 0.1173, 0.6693, 0.6195], ["O", "4e", 0.1958, 0.5078, 0.2506], ["O", "4e", 0.3293, 0.6075, 0.0264], ["O", "4e", 0.4186, 0.215, 0.1291]], "relaxed_in": "r²SCAN", "starting_structure": "a measured one from the Crystallography Open Database"}, "values": {"has_imaginary_modes": false, "highest_frequency_cm-1": 1162, "optical_frequencies_at_gamma_cm-1": [87, 87, 90, 98, 116, 121, 125, 127, 139, 146, 148, 149, 156, 165, 172, 178, 183, 188, 196, 198, 204, 210, 211, 218, 223, 234, 240, 242, 248, 264, 267, 270, 277, 384, 386, 394, 404, 455, 481, 486, 503, 521, 528, 546, 550, 556, 561, 562, 579, 600, 609, 610, 618, 946, 949, 955, 962, 982, 986, 987, 1014, 1018, 1018, 1027, 1049, 1060, 1067, 1071, 1085], "highest_longitudinal_frequency_at_gamma_cm-1": 1162, "frequencies_at_zone_boundary_cm-1": {"q = (0, 0, 1/2)": [56, 56, 71, 71, 97, 97, 110, 110, 125, 125, 131, 131, 155, 155, 162, 162, 176, 176, 188, 188, 192, 192, 206, 206, 213, 213, 219, 219, 234, 234, 251, 251, 261, 261, 284, 284, 378, 378, 406, 406, 468, 468, 494, 494, 525, 525, 546, 546, 566, 566, 576, 576, 605, 605, 615, 615, 950, 950, 956, 956, 981, 981, 998, 998, 1029, 1029, 1052, 1052, 1061, 1061, 1112, 1112], "q = (0, 1/2, 0)": [58, 58, 72, 72, 96, 96, 118, 118, 120, 120, 129, 129, 135, 135, 159, 159, 169, 169, 182, 182, 194, 194, 212, 212, 219, 219, 228, 228, 247, 247, 251, 251, 263, 263, 280, 280, 383, 383, 400, 400, 470, 470, 493, 493, 540, 540, 545, 545, 556, 556, 572, 572, 606, 606, 614, 614, 952, 952, 955, 955, 986, 986, 1023, 1023, 1037, 1037, 1039, 1039, 1063, 1063, 1091, 1091], "q = (0, 1/2, 1/2)": [62, 62, 94, 94, 96, 96, 113, 113, 126, 126, 131, 131, 149, 149, 157, 157, 180, 180, 194, 194, 206, 206, 207, 207, 216, 216, 229, 229, 229, 229, 249, 249, 256, 256, 275, 275, 390, 390, 394, 394, 474, 474, 488, 488, 534, 534, 540, 540, 568, 568, 571, 571, 608, 608, 613, 613, 950, 950, 955, 955, 990, 990, 993, 993, 1035, 1035, 1050, 1050, 1083, 1083, 1088, 1088], "q = (1/2, 0, 0)": [70, 81, 83, 95, 99, 106, 109, 124, 132, 132, 135, 147, 151, 158, 170, 171, 176, 177, 185, 191, 204, 206, 207, 208, 212, 213, 221, 228, 233, 240, 244, 251, 274, 280, 286, 289, 377, 385, 399, 407, 452, 454, 460, 476, 525, 526, 543, 552, 555, 560, 564, 568, 622, 623, 625, 639, 950, 951, 955, 956, 981, 987, 989, 1006, 1008, 1021, 1032, 1045, 1060, 1075, 1109, 1160], "q = (1/2, 0, 1/2)": [75, 75, 77, 77, 108, 108, 121, 121, 129, 129, 131, 131, 152, 152, 157, 157, 178, 178, 185, 185, 198, 198, 212, 212, 225, 225, 229, 229, 235, 235, 248, 248, 262, 262, 297, 297, 383, 383, 398, 398, 460, 460, 468, 468, 526, 526, 549, 549, 553, 553, 570, 570, 627, 627, 634, 634, 948, 948, 959, 959, 988, 988, 998, 998, 1019, 1019, 1038, 1038, 1062, 1062, 1130, 1130], "q = (1/2, 1/2, 1/2)": [81, 81, 99, 99, 106, 106, 113, 113, 132, 132, 134, 134, 156, 156, 158, 158, 182, 182, 187, 187, 204, 204, 210, 210, 222, 222, 228, 228, 238, 238, 240, 240, 282, 282, 284, 284, 379, 379, 397, 397, 462, 462, 462, 462, 536, 536, 540, 540, 553, 553, 569, 569, 627, 627, 631, 631, 951, 951, 954, 954, 991, 991, 1003, 1003, 1024, 1024, 1036, 1036, 1064, 1064, 1122, 1122], "q = (1/2, 1/2, 0)": [90, 90, 99, 99, 108, 108, 119, 119, 129, 129, 142, 142, 158, 158, 166, 166, 169, 169, 191, 191, 200, 200, 205, 205, 216, 216, 234, 234, 245, 245, 261, 261, 268, 268, 286, 286, 387, 387, 394, 394, 449, 449, 468, 468, 532, 532, 542, 542, 558, 558, 566, 566, 620, 620, 632, 632, 949, 949, 954, 954, 983, 983, 999, 999, 1019, 1019, 1046, 1046, 1071, 1071, 1125, 1125]}, "dispersion_cm-1": {"(ζ, 0, 0)": {"ζ = 0": [0, 0, 0, 87, 87, 90, 98, 116, 124, 125, 127, 139, 146, 149, 152, 156, 165, 178, 182, 183, 188, 196, 204, 210, 211, 218, 222, 223, 240, 242, 248, 264, 267, 270, 277, 312, 384, 386, 394, 404, 455, 481, 486, 503, 521, 528, 550, 552, 556, 561, 565, 579, 609, 610, 618, 627, 946, 952, 955, 962, 982, 986, 993, 1014, 1018, 1021, 1027, 1049, 1060, 1067, 1085, 1160], "ζ = 1/4*": [43, 52, 82, 83, 97, 110, 111, 117, 125, 128, 134, 137, 148, 155, 159, 169, 172, 177, 184, 187, 195, 197, 206, 208, 212, 215, 225, 225, 226, 246, 248, 257, 261, 276, 281, 300, 381, 385, 398, 405, 453, 469, 474, 488, 523, 527, 546, 551, 556, 560, 564, 574, 615, 616, 627, 630, 949, 952, 956, 959, 984, 985, 987, 1010, 1011, 1025, 1028, 1053, 1062, 1063, 1098, 1160], "ζ = 1/2": [70, 81, 83, 95, 99, 106, 109, 124, 132, 132, 135, 147, 151, 158, 170, 171, 176, 177, 185, 191, 204, 206, 207, 208, 212, 213, 221, 228, 233, 240, 244, 251, 274, 280, 286, 289, 377, 385, 399, 407, 452, 454, 460, 476, 525, 526, 543, 552, 555, 560, 564, 568, 622, 623, 625, 639, 950, 951, 955, 956, 981, 987, 989, 1006, 1008, 1021, 1032, 1045, 1060, 1075, 1109, 1160]}, "(0, ζ, 0)": {"ζ = 0": [0, 0, 0, 87, 87, 91, 98, 116, 121, 127, 127, 139, 146, 148, 149, 160, 165, 172, 178, 183, 194, 198, 204, 210, 211, 218, 221, 233, 234, 242, 248, 264, 267, 268, 277, 299, 384, 386, 395, 404, 455, 481, 486, 503, 528, 545, 546, 550, 556, 561, 562, 579, 601, 609, 610, 618, 949, 952, 955, 962, 986, 987, 1014, 1018, 1018, 1027, 1049, 1060, 1064, 1067, 1071, 1107], "ζ = 1/4*": [30, 39, 71, 82, 89, 90, 101, 116, 116, 125, 128, 136, 140, 145, 158, 159, 165, 168, 186, 189, 189, 198, 203, 211, 215, 220, 221, 229, 234, 247, 251, 261, 264, 267, 278, 290, 381, 390, 393, 404, 459, 481, 485, 501, 531, 545, 546, 548, 553, 560, 566, 577, 602, 608, 612, 617, 950, 952, 955, 960, 986, 986, 1017, 1021, 1026, 1030, 1046, 1050, 1063, 1065, 1079, 1102], "ζ = 1/2": [58, 58, 72, 72, 96, 96, 118, 118, 120, 120, 129, 129, 135, 135, 159, 159, 169, 169, 182, 182, 194, 194, 212, 212, 219, 219, 228, 228, 247, 247, 251, 251, 263, 263, 280, 280, 383, 383, 400, 400, 470, 470, 493, 493, 540, 540, 545, 545, 556, 556, 572, 572, 606, 606, 614, 614, 952, 952, 955, 955, 986, 986, 1023, 1023, 1037, 1037, 1039, 1039, 1063, 1063, 1091, 1091]}, "(0, 0, ζ)": {"ζ = 0": [0, 0, 0, 87, 87, 90, 98, 116, 121, 125, 127, 139, 146, 149, 156, 158, 165, 178, 183, 188, 193, 196, 201, 210, 211, 218, 223, 223, 240, 242, 248, 257, 264, 267, 270, 311, 384, 386, 394, 404, 455, 481, 486, 503, 521, 528, 550, 556, 559, 561, 579, 581, 602, 609, 610, 618, 946, 949, 955, 962, 982, 986, 987, 1014, 1018, 1027, 1049, 1057, 1060, 1067, 1085, 1125], "ζ = 1/4*": [32, 38, 68, 73, 88, 98, 101, 115, 117, 123, 128, 142, 151, 152, 160, 161, 165, 174, 185, 189, 193, 194, 203, 211, 212, 216, 222, 229, 231, 238, 248, 249, 260, 268, 274, 302, 379, 383, 399, 407, 459, 477, 488, 501, 522, 527, 547, 550, 562, 567, 577, 579, 601, 609, 612, 617, 948, 950, 955, 960, 982, 982, 991, 1008, 1019, 1033, 1049, 1059, 1060, 1060, 1096, 1122], "ζ = 1/2": [56, 56, 71, 71, 97, 97, 110, 110, 125, 125, 131, 131, 155, 155, 162, 162, 176, 176, 188, 188, 192, 192, 206, 206, 213, 213, 219, 219, 234, 234, 251, 251, 261, 261, 284, 284, 378, 378, 406, 406, 468, 468, 494, 494, 525, 525, 546, 546, 566, 566, 576, 576, 605, 605, 615, 615, 950, 950, 956, 956, 981, 981, 998, 998, 1029, 1029, 1052, 1052, 1061, 1061, 1112, 1112]}}, "density_of_states": {"bin_width_cm-1": 100, "percent_of_modes": [7, 23, 20, 5, 7, 11, 6, 0, 0, 10, 11, 2]}, "mean_frequency_cm-1": 458, "mean_frequency_by_element_cm-1": {"La": 134, "P": 642, "O": 493}, "debye_temperature_of_the_mean_frequency_K": 879, "widest_gap_cm-1": 307, "branch_groups": [{"branches": 36, "range_cm-1": [0, 322], "kinetic_energy_percent": {"O": 56, "La": 33, "P": 11}}, {"branches": 4, "range_cm-1": [377, 408], "kinetic_energy_percent": {"O": 98}}, {"branches": 4, "range_cm-1": [449, 503], "kinetic_energy_percent": {"O": 98}}, {"branches": 8, "range_cm-1": [521, 581], "kinetic_energy_percent": {"O": 77, "P": 23}}, {"branches": 4, "range_cm-1": [601, 639], "kinetic_energy_percent": {"O": 76, "P": 23}}, {"branches": 4, "range_cm-1": [946, 962], "kinetic_energy_percent": {"O": 94}}, {"branches": 12, "range_cm-1": [980, 1162], "kinetic_energy_percent": {"O": 60, "P": 40}}], "zero_point_energy_meV_per_atom": 85.3, "vibrational_free_energy_meV_per_atom": {"50 K": 85, "100 K": 84, "200 K": 75, "298 K": 59, "600 K": -21, "1000 K": -180}, "vibrational_entropy_J_per_K_mol_atoms": {"50 K": 1.2, "100 K": 4.9, "200 K": 12.2, "298 K": 18.3, "600 K": 32.0, "1000 K": 43.6}, "isochoric_heat_capacity_J_per_K_mol_atoms": {"50 K": 2.9, "100 K": 7.8, "200 K": 13.5, "298 K": 16.9, "600 K": 21.8, "1000 K": 23.7}, "isochoric_specific_heat_at_298_K_J_per_g_K": 0.434, "mean_on_site_force_constant_N_per_m": {"La": 185, "P": 1004, "O": 324}, "rms_displacement_along_one_axis_at_298_K_Å": {"La": 0.071, "P": 0.067, "O": 0.093}, "rms_displacement_along_one_axis_at_0_K_Å": {"La": 0.033, "P": 0.039, "O": 0.059}, "rms_displacement_by_axis_at_298_K_Å": {"La": {"a": 0.071, "b": 0.069, "c": 0.068}, "P": {"a": 0.064, "b": 0.067, "c": 0.066}, "O": {"a": 0.087, "b": 0.095, "c": 0.09}}}, "measured": ["The measured heat capacity is 16.88 J/(K·mol of atoms), at 298 K (quoted by Chong et al., RSC Advances, 2024).", "A measured heat capacity is at constant pressure, and so tends to lie above one at constant volume. It also includes any share of the spins and of the conduction electrons.", "Measured: heat capacity 101.55 J/(mol K) (298 K).", "Measured: heat capacity 101.3 J/(mol K) (298 K, calorimetry).", "Measured: highest zone-centre phonon 1092 cm⁻¹ (powder, 295 K, infrared absorption).", "Measured: standard entropy 108.7 J/(mol K) (monazite, 298 K).", "Measured: standard entropy 108.7 J/(mol K), or 18.12 J/(K·mol of atoms) (monazite, 298 K)."], "ground_state": {"method": "r²SCAN", "program": "dft", "energy_above_hull_meV_per_atom": 0, "magnetic_order": "none"}, "notes_on_the_results": {"notes": ["The zone's boundary is listed only where a wave doubles the cell. The softest mode there has 67% of its kinetic energy on La and 24% on O.", "The remaining notes are on the crystal's structure and ground state.", "Only estimates put some other structures of this formula higher, so one may still be lower. They rest partly on a stored DFT result in the DFT code's r²SCAN, and partly on structures that a learned potential relaxed, and DFT didn't."]}, "run_times": {"this_property": ["r²SCAN single point (24 atoms, 48 k-points): 27 s on 4 vCPUs (AMD EPYC).", "r²SCAN single point, 162 runs: from 9 s (24 atoms, 48 k-points) to 62 s (48 atoms, 24 k-points) on 16 vCPUs, summing to 62 min.", "r²SCAN DFPT permittivity and Born charges with their ground state (24 atoms, 36 k-points, further k-points of its own for the field's response): 9 s on 16 vCPUs (AMD EPYC).", "phonopy, phonon spectrum and thermal properties from given force constants (24 atoms): 8 s on 4 vCPUs (AMD EPYC).", "phonopy, phonon density of states from given force constants (24 atoms): 4 s on 4 vCPUs (AMD EPYC).", "phonopy, phonon dispersion from given force constants (24 atoms): 2 s on 4 vCPUs (AMD EPYC).", "Together these used 17 vCPU-hours."]}}